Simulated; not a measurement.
{"material": "amorphous SiO₂/largely crystalline HfO₂ with an oxide layer of 50% Lu and 50% Ti", "family": "dipole layers between amorphous silica and largely crystalline hafnia", "design": {"dopant": "Lu", "codopant": "Ti", "share": 50}, "added_cations_1e14_per_cm2": {"Lu": 3.63, "Ti": 3.63}, "method": "Learned potentials made this structure. NEP89 quenched the two films, and PET-MAD relaxed them, and then, with every mass set to 25 u, melted the middle of the stack at 5000 K, held it at 3200 K for 4.5 ps, cooled it to 1400 K in 9 ps and then to 100 K, and relaxed it. r²SCAN at 500 eV (PAW, Γ point, dipole correction) then relaxed it for up to 12 steps, towards 0.12 eV/Å. Atoms tagged 0 stayed where the potentials put them, and those tagged 2 moved as one body. The undoped stacks' and crystalline oxides' values were calculated beforehand in the DFT code, with the same PAW files. A threshold shift is the vacuum step of a blank, which is the same stack with a layer of HfO₂, less this stack's.", "check_against_measurements": "This method missed its check: for six elements, differences between mean shifts were 0.32 V off, where 0.25 was allowed and predicting no change gives 0.44. That supports a large change's direction, and not its size. The other quantities are unchecked. No measured shift was compared for Lu. Measured with Ti alone, in other stacks: about +0.25 V for 1 nm of its oxide (Maeng et al., Applied Physics Letters 96, 082905, 2010).", "limits": "There is no silicon channel, gate metal or fixed charge, and the layer was put at the interface by hand. The potentials have no explicit long-range electrostatics. PET-MAD's energies favour large dipoles more than r²SCAN's do, so it probably exaggerates differences between layers. The slab's free faces can set its gap. The melt's height is fixed by an assumed volume for each oxide, which the added thickness mostly repeats.", "note": "This is one small glass. Its step scatters from glass to glass by 0.6 to 1.2 V, depending on the layer, so only the mean of many is a prediction. A state's shares are as the DFT code divides it among the atoms, and another division would give other shares.", "zero_of_the_shifts": "The blank only adds HfO₂ to HfO₂, which should shift nothing, yet its vacuum step lies 0.26 ± 0.05 V from that of the stack with no layer, for an unknown cause. So the zero of these shifts is unsure by about that much, and those from the blank were mostly more negative than the measured ones. This layer's mean shift is negative from the blank and positive from the stack with no layer, so the calculation doesn't show which way it moves a threshold.", "threshold_shift_of_all_cells_V": {"mean": -0.128, "standard_error": 0.069, "cells": 127, "mean_from_the_stack_with_no_layer": 0.135}, "r2SCAN": {"vacuum_step_hafnia_less_silica_eV": -1.592, "slab_gap_eV": 3.055, "highest_filled_state_shares": {"O": 0.92, "Si": 0.04, "Hf": 0.0, "Lu": 0.03, "Ti": 0.01}, "lowest_empty_state_shares": {"O": 0.22, "Si": 0.02, "Hf": 0.04, "Lu": 0.0, "Ti": 0.72}, "threshold_shift_V": 0.227, "largest_force_left_eV_per_angstrom": 0.101, "dopants": {"Lu": {"effective_coordination_number": 5.69, "oxygen_bond_angstrom": 2.211, "share_of_its_oxygens_on_Si": 0.19, "share_of_its_oxygens_on_Hf": 0.67}, "Ti": {"effective_coordination_number": 4.54, "oxygen_bond_angstrom": 1.881, "share_of_its_oxygens_on_Si": 0.37, "share_of_its_oxygens_on_Hf": 0.58}}, "Si_O_Si_bridges": 43, "oxygens_on_one_Si": 10, "O_O_bonds": 0}, "structure_from_the_learned_potentials": {"cell_angstrom": [10.5, 10.5, 29.0], "elements": "O O O O O Si Si O Si Si Si Si O O O O O O Si O O O Si O Si Si O Si Si O O O O O O Si O O O O Si O O O O Si Si Si O O O Si Si Si O O O O O O O Si O O O Si O O Si Si O O Hf O O O Hf Hf O O O O Hf O O Hf O O Hf O Hf O O O Hf O O O O O Hf Hf O O O O O O O Hf O O O O O O O Hf Hf Hf Hf O O O O O Hf O O Hf Hf O O Hf Hf O O Hf Hf O Hf Hf O O O O Lu O O O O Ti Ti O O Ti Ti O Lu O Lu O Lu O O O", "tags": "0001110111010010110000111011001110100011000101001010110000100111100011111221121121211121112222111222211222222112111211222111222222121121121112211111111111111111111111", "positions_angstrom": [[0.65, 7.372, 8.65], [7.923, 1.244, 8.879], [8.606, 9.774, 5.866], [2.263, 2.878, 13.037], [10.202, 0.261, 11.108], [7.706, 7.036, 10.039], [7.054, 9.508, 6.309], [6.57, 7.97, 10.758], [7.884, 2.851, 9.209], [6.838, 8.568, 12.275], [3.577, 5.791, 7.241], [9.705, 9.649, 12.232], [9.646, 9.429, 8.174], [1.666, 3.479, 5.314], [9.076, 7.938, 10.104], [0.365, 2.667, 7.412], [9.563, 2.315, 12.882], [0.009, 8.246, 12.272], [6.63, 6.561, 7.044], [2.725, 1.775, 6.936], [2.504, 6.864, 6.642], [7.392, 6.573, 8.489], [2.811, 2.489, 11.57], [7.055, 1.723, 11.925], [3.412, 6.018, 13.202], [6.426, 0.661, 8.616], [5.584, 0.624, 9.999], [8.319, 2.775, 11.945], [10.016, 9.482, 6.606], [9.395, 3.806, 5.541], [8.891, 3.104, 10.464], [7.991, 5.808, 11.039], [2.238, 0.996, 11.262], [0.58, 0.2, 6.423], [4.439, 2.401, 11.62], [1.262, 1.297, 7.425], [8.175, 3.65, 7.854], [7.003, 2.709, 5.615], [6.38, 3.116, 9.856], [1.272, 6.11, 10.834], [0.353, 3.848, 6.266], [1.536, 0.612, 8.854], [5.041, 6.431, 7.333], [2.949, 2.348, 15.967], [3.737, 4.37, 6.495], [0.736, 6.797, 12.235], [5.783, 1.675, 5.924], [3.136, 2.977, 5.93], [7.611, 3.969, 12.792], [4.432, 2.27, 5.197], [10.27, 9.839, 16.448], [7.929, 3.869, 6.268], [2.553, 5.208, 10.325], [1.172, 0.194, 10.368], [6.676, 9.743, 7.882], [6.801, 7.912, 6.139], [5.627, 1.62, 7.559], [6.175, 0.134, 5.482], [8.36, 8.91, 18.289], [0.434, 5.36, 6.882], [0.163, 8.031, 6.189], [10.34, 8.522, 9.325], [1.143, 9.092, 10.159], [7.504, 7.352, 13.192], [10.089, 10.299, 13.673], [0.928, 6.899, 7.095], [2.892, 5.455, 8.672], [7.207, 5.324, 6.157], [5.8, 1.97, 10.9], [9.803, 1.314, 14.136], [2.331, 3.58, 10.446], [0.631, 1.733, 14.976], [1.612, 0.432, 16.341], [1.546, 0.197, 21.79], [10.29, 8.302, 23.8], [6.804, 6.476, 20.1], [9.431, 5.126, 16.538], [3.293, 1.614, 22.273], [6.015, 0.002, 15.613], [10.448, 9.408, 19.604], [6.794, 0.244, 23.745], [0.651, 4.389, 15.598], [10.291, 6.862, 22.276], [4.665, 6.748, 13.791], [3.096, 4.245, 19.953], [8.637, 5.444, 19.672], [5.041, 7.977, 21.986], [3.37, 6.74, 20.062], [4.922, 0.154, 19.702], [3.311, 1.456, 20.115], [5.042, 9.45, 23.375], [8.553, 5.448, 21.791], [3.292, 0.244, 23.746], [8.539, 7.974, 21.989], [1.996, 6.1, 16.175], [10.306, 4.717, 18.523], [5.483, 9.04, 18.624], [6.788, 8.303, 23.803], [5.042, 2.728, 21.983], [6.794, 5.493, 23.745], [5.042, 4.2, 23.374], [1.498, 5.465, 19.507], [8.329, 5.229, 14.858], [10.295, 5.493, 23.75], [3.292, 5.495, 23.748], [3.293, 8.304, 23.801], [8.553, 0.197, 21.791], [1.544, 5.447, 21.791], [10.294, 0.242, 23.748], [1.566, 0.195, 19.642], [10.266, 1.347, 20.142], [8.543, 2.726, 21.988], [5.258, 3.781, 18.545], [1.853, 9.464, 17.808], [1.605, 1.471, 18.037], [1.542, 7.975, 21.99], [5.696, 2.704, 15.911], [10.499, 8.382, 17.83], [3.291, 6.865, 22.275], [6.79, 6.864, 22.276], [1.543, 9.45, 23.376], [3.252, 9.449, 19.854], [7.738, 3.706, 19.585], [8.13, 3.575, 16.874], [5.047, 0.201, 21.79], [10.294, 3.053, 23.798], [8.543, 9.448, 23.375], [6.791, 3.054, 23.799], [1.545, 2.725, 21.986], [1.545, 4.199, 23.375], [8.738, 0.143, 19.638], [3.295, 3.053, 23.8], [6.719, 8.113, 16.279], [4.924, 5.352, 19.705], [6.792, 1.616, 22.275], [10.299, 6.578, 20.209], [8.455, 1.377, 15.014], [8.546, 4.199, 23.375], [3.518, 8.013, 18.401], [6.778, 1.099, 20.067], [6.913, 2.654, 18.188], [10.294, 1.612, 22.274], [5.044, 5.45, 21.789], [5.118, 6.611, 18.108], [10.143, 5.79, 12.864], [0.071, 6.882, 16.33], [4.928, 8.54, 14.906], [2.915, 4.992, 14.491], [4.879, 1.234, 17.934], [2.47, 4.837, 17.58], [8.124, 0.987, 17.899], [1.943, 3.311, 14.772], [4.756, 1.141, 16.062], [8.116, 9.595, 12.136], [5.639, 9.243, 13.045], [6.765, 7.621, 17.968], [8.322, 5.778, 12.914], [2.039, 6.953, 13.206], [8.03, 10.079, 16.305], [8.213, 6.295, 17.837], [7.384, 3.273, 14.891], [3.577, 5.464, 11.64], [3.263, 2.923, 18.305], [1.61, 7.086, 18.28], [3.342, 7.581, 16.327], [3.382, 10.327, 15.574]]}, "structure_after_r2SCAN": {"cell_angstrom": [10.5, 10.5, 29.0], "elements": "O O O O O Si Si O Si Si Si Si O O O O O O Si O O O Si O Si Si O Si Si O O O O O O Si O O O O Si O O O O Si Si Si O O O Si Si Si O O O O O O O Si O O O Si O O Si Si O O Hf O O O Hf Hf O O O O Hf O O Hf O O Hf O Hf O O O Hf O O O O O Hf Hf O O O O O O O Hf O O O O O O O Hf Hf Hf Hf O O O O O Hf O O Hf Hf O O Hf Hf O O Hf Hf O Hf Hf O O O O Lu O O O O Ti Ti O O Ti Ti O Lu O Lu O Lu O O O", "tags": "0001110111010010110000111011001110100011000101001010110000100111100011111221121121211121112222111222211222222112111211222111222222121121121112211111111111111111111111", "positions_angstrom": [[0.65, 7.372, 8.65], [7.923, 1.244, 8.879], [8.606, 9.774, 5.866], [2.274, 2.959, 12.98], [10.221, 0.3, 11.073], [7.694, 7.08, 10.018], [7.054, 9.508, 6.309], [6.572, 8.06, 10.688], [7.879, 2.854, 9.198], [6.837, 8.672, 12.196], [3.577, 5.791, 7.241], [9.712, 9.709, 12.207], [9.646, 9.429, 8.174], [1.666, 3.479, 5.314], [9.093, 7.932, 10.106], [0.365, 2.667, 7.412], [9.607, 2.403, 12.808], [0.013, 8.305, 12.271], [6.63, 6.561, 7.044], [2.725, 1.775, 6.936], [2.504, 6.864, 6.642], [7.392, 6.573, 8.489], [2.826, 2.511, 11.535], [7.078, 1.775, 11.912], [3.426, 6.107, 13.139], [6.426, 0.661, 8.616], [5.598, 0.627, 10.007], [8.327, 2.844, 11.912], [10.016, 9.482, 6.606], [9.395, 3.806, 5.541], [8.892, 3.158, 10.429], [7.926, 5.847, 11.016], [2.264, 1.009, 11.257], [0.58, 0.2, 6.423], [4.452, 2.422, 11.612], [1.262, 1.297, 7.425], [8.175, 3.65, 7.854], [7.003, 2.709, 5.615], [6.371, 3.118, 9.832], [1.271, 6.13, 10.819], [0.353, 3.848, 6.266], [1.536, 0.612, 8.854], [5.041, 6.431, 7.333], [2.98, 2.464, 15.874], [3.737, 4.37, 6.495], [0.718, 6.841, 12.199], [5.783, 1.675, 5.924], [3.136, 2.977, 5.93], [7.619, 4.036, 12.753], [4.432, 2.27, 5.197], [10.316, 9.987, 16.371], [7.929, 3.869, 6.268], [2.55, 5.228, 10.309], [1.196, 0.2, 10.365], [6.676, 9.743, 7.882], [6.801, 7.912, 6.139], [5.627, 1.62, 7.559], [6.175, 0.134, 5.482], [8.417, 9.044, 18.199], [0.434, 5.36, 6.882], [0.163, 8.031, 6.189], [10.348, 8.53, 9.324], [1.155, 9.096, 10.161], [7.478, 7.461, 13.132], [10.084, 10.388, 13.639], [0.928, 6.899, 7.095], [2.892, 5.455, 8.672], [7.207, 5.324, 6.157], [5.814, 1.98, 10.893], [9.836, 1.42, 14.07], [2.344, 3.596, 10.414], [0.666, 1.848, 14.896], [1.662, 0.565, 16.243], [1.605, 0.368, 21.667], [10.35, 8.473, 23.677], [6.859, 6.658, 19.979], [9.468, 5.267, 16.433], [3.352, 1.785, 22.151], [6.07, 0.156, 15.486], [10.516, 9.572, 19.494], [6.854, 0.415, 23.622], [0.683, 4.545, 15.485], [10.35, 7.033, 22.154], [4.647, 6.927, 13.67], [3.153, 4.408, 19.833], [8.695, 5.624, 19.557], [5.101, 8.148, 21.864], [3.424, 6.903, 19.945], [4.977, 0.31, 19.584], [3.372, 1.622, 19.996], [5.102, 9.621, 23.252], [8.613, 5.619, 21.668], [3.352, 0.416, 23.624], [8.599, 8.145, 21.866], [2.035, 6.255, 16.063], [10.342, 4.878, 18.415], [5.549, 9.185, 18.54], [6.848, 8.474, 23.68], [5.101, 2.899, 21.86], [6.853, 5.664, 23.623], [5.102, 4.371, 23.251], [1.552, 5.617, 19.383], [8.315, 5.36, 14.795], [10.355, 5.664, 23.627], [3.352, 5.666, 23.625], [3.353, 8.475, 23.678], [8.613, 0.368, 21.668], [1.604, 5.618, 21.668], [10.354, 0.413, 23.625], [1.626, 0.355, 19.523], [10.318, 1.509, 20.019], [8.602, 2.896, 21.865], [5.324, 3.924, 18.445], [1.911, 9.601, 17.699], [1.649, 1.619, 17.926], [1.601, 8.146, 21.867], [5.656, 2.869, 15.78], [10.552, 8.521, 17.733], [3.35, 7.036, 22.153], [6.849, 7.035, 22.154], [1.602, 9.621, 23.253], [3.311, 9.612, 19.731], [7.798, 3.883, 19.532], [8.173, 3.706, 16.811], [5.107, 0.372, 21.667], [10.354, 3.224, 23.675], [8.602, 9.62, 23.253], [6.85, 3.225, 23.676], [1.605, 2.896, 21.864], [1.604, 4.37, 23.252], [8.807, 0.286, 19.534], [3.354, 3.224, 23.677], [6.738, 8.275, 16.183], [4.973, 5.507, 19.586], [6.851, 1.786, 22.152], [10.358, 6.766, 20.076], [8.498, 1.511, 14.958], [8.605, 4.37, 23.252], [3.571, 8.172, 18.287], [6.829, 1.285, 19.96], [6.991, 2.807, 18.166], [10.353, 1.783, 22.151], [5.103, 5.621, 21.666], [5.164, 6.756, 17.991], [10.113, 5.839, 12.803], [0.109, 7.028, 16.226], [4.945, 8.712, 14.808], [3.007, 5.075, 14.432], [4.922, 1.367, 17.818], [2.505, 4.982, 17.463], [8.169, 1.128, 17.814], [1.978, 3.437, 14.701], [4.798, 1.28, 15.943], [8.129, 9.677, 12.072], [5.641, 9.394, 12.93], [6.806, 7.762, 17.867], [8.293, 5.872, 12.868], [2.014, 6.982, 13.188], [8.07, 10.221, 16.227], [8.254, 6.448, 17.716], [7.394, 3.386, 14.849], [3.586, 5.513, 11.599], [3.33, 3.07, 18.176], [1.673, 7.23, 18.154], [3.391, 7.725, 16.217], [3.427, 10.455, 15.46]]}, "run_times": ["melt and quench of 2 cells with the learned potential PET-MAD, 64 runs (166 atoms): 2,174 to 5,168 s each on 4 vCPUs (AMD EPYC, Intel Xeon).", "r²SCAN relaxation, 128 runs (166 atoms): 127 to 1,199 s each on 16 vCPUs (AMD EPYC, Intel Xeon).", "HSE06 single point, 3 runs (166 atoms): 508 to 997 s each on 16 vCPUs (AMD EPYC, Intel Xeon)."]}